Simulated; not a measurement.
{"material": "amorphous Y₅₁Zr₂₉Lu₁₂Ti₈ oxide", "nominal_atomic_percent": {"Lu": 4.47, "O": 62.76, "Ti": 2.98, "Y": 18.99, "Zr": 10.8}, "how_its_cells_were_made": "The learned potential PET-MAD-S 1.6 cooled 6 melts of about 102 atoms (starting temperature 4000 to 4300 K) at 91 to 270 K/ps, with its pressure corrected to DFT's, to 45% of their starting temperature, and then to 300 K in a few ps. VASP, in r²SCAN+rVV10 without spin, then relaxed each glass's atoms and volume at 0 K. Springs kept the hot anions from pairing. So fast a quench leaves more disorder than a real glass has, and the composition may really crystallise or unmix.", "cells": 6, "density": {"method": "The volume that VASP's r²SCAN+rVV10 gave after the learned potential's quench.", "known_error": "It was 4% from the measured density (root mean square) in 45 oxide glasses and dense films.", "g_per_cm3": 5.69}, "thermal_conductivity": {"method": "Calculated by the harmonic theory of Allen and Feldman, in r²SCAN+rVV10 without spin, by our plane-wave PAW DFT code. That relaxed each cell's atoms again at its volume, to 0.003 eV/Å, and found its force constants by perturbation theory, at 500 eV and Γ. They were interpolated to 4×4×4 wavevectors, with the long-ranged forces of the Born charges. A mode's diffusivity sums its couplings to the others by the heat flux, and we gave that sum's delta function a Gaussian's standard deviation of 1 to 1.1 meV, which is four spacings of the lower half of the modes. The modes have Bose–Einstein statistics, and the structure is frozen at every temperature. Anharmonicity, the long free paths of sound waves, any electrons' heat and a film's interfaces are left out.", "known_error": "It usually reads low, and it failed its check on films. For about 55 bulk oxide glasses at room temperature, it gave a median 0.8 of the measured value, and 0.65 to 1.1 for eight in ten. About a quarter of those were measured as diffusivities, which we multiplied by our own heat capacities. For 19 oxide and nitride films the median was 0.8 too, but that range was 0.5 to 1.6, and it predicted the changes between one laboratory's films no better than assuming none. In–Zn and In–Ga–Zn oxides read 0.45 to 0.75, and no oxide of Hf or Zr could be checked. Other temperatures are nearly unchecked, and the cold values can be much lower still, as Si₃N₄'s was at 100 K.", "numerical_tests": "In tests on three to fourteen oxide cells each, other k-points, a higher cutoff or HSE06 moved the value at 300 K by under 2%. Twice the atoms moved Al₂O₃'s by 2%, and SiO₂'s by −1 ± 8%. VASP's force constants, with our own sum, agreed within 3% in two cells.", "at_300_k_w_per_m_k": 0.908, "its_standard_error_over_the_cells": 0.02, "by_cell_at_300_k_w_per_m_k": {"1": 0.937, "2": 0.965, "3": 0.887, "4": 0.841, "5": 0.92, "6": 0.894}, "thermal_diffusivity_at_300_k_mm2_per_s": 0.376, "by_temperature_w_per_m_k": {"100 K": 0.458, "150 K": 0.638, "200 K": 0.763, "250 K": 0.849, "300 K": 0.908, "400 K": 0.978, "500 K": 1.02, "600 K": 1.04}}, "minimum_thermal_conductivity": {"method": "Cahill and Pohl's formula, for comparison, with the speeds of sound from Voigt's averages of VASP's r²SCAN+rVV10 elastic constants. For those a learned potential proposed how the ions follow a strain.", "known_error": "For about 75 oxides and nitrides, the value at 300 K was a median 1.0 times the measured one, and 0.7 to 1.6 for eight in ten. Such cells' Young's moduli average about a fifth under the measured ones, so the speeds are probably a tenth low.", "longitudinal_and_transverse_speeds_km_per_s": [5.69, 2.94], "at_300_k_w_per_m_k": 0.99, "at_high_temperature_w_per_m_k": 1.1}, "thermodynamics": {"method": "Our harmonic sums over the same r²SCAN+rVV10 modes of our DFT code, at constant volume.", "known_error": "They weren't checked against measurements. They leave out anharmonicity, expansion, the glass transition and the configurational entropy.", "heat_capacity_j_per_g_k": {"100 K": 0.175, "150 K": 0.269, "200 K": 0.339, "250 K": 0.389, "300 K": 0.424, "400 K": 0.467, "500 K": 0.491, "600 K": 0.505}, "vibrational_entropy_at_300_k_j_per_k_and_mole_of_atoms": 20.5, "zero_point_energy_mev_per_atom": 63.0}, "vibrations": {"method": "Our sums over the same harmonic r²SCAN+rVV10 modes and Allen–Feldman diffusivities of our DFT code, with the cells pooled. A participation ratio is 1 where all atoms share a mode's energy equally.", "known_error": "They weren't checked against measurements. In four cells of various glasses, VASP's wavenumbers agreed within about 5 cm⁻¹ (root mean square). So small a cell describes the lowest band poorly, and overstates a localised mode's participation ratio.", "columns": ["per cent of the modes", "their mean diffusivity in mm²/s", "per cent of the conductivity at 300 K", "their mean participation ratio at Γ", "per cent of the infrared intensity at Γ, by the Born charges of every cell"], "by_wavenumber_per_cm": {"0 to 50": [1.3, 1.067, 4.9, 0.17, 0.2], "50 to 100": [6.7, 0.581, 13.0, 0.24, 0.8], "100 to 150": [10.3, 0.468, 15.8, 0.29, 2.2], "150 to 200": [9.8, 0.436, 13.6, 0.34, 3.8], "200 to 250": [9.2, 0.377, 10.6, 0.4, 8.4], "250 to 300": [9.1, 0.314, 8.4, 0.42, 12.5], "300 to 350": [8.6, 0.292, 6.9, 0.4, 17.5], "350 to 400": [8.5, 0.298, 6.6, 0.37, 16.2], "400 to 450": [8.4, 0.296, 6.0, 0.35, 12.5], "450 to 500": [7.6, 0.28, 4.8, 0.33, 9.2], "500 to 550": [5.8, 0.279, 3.3, 0.3, 6.1], "550 to 600": [4.6, 0.283, 2.4, 0.3, 4.1], "600 to 650": [3.8, 0.28, 1.8, 0.28, 2.3], "650 to 700": [3.0, 0.267, 1.2, 0.21, 1.7], "700 to 750": [2.2, 0.168, 0.5, 0.13, 1.5], "750 to 800": [0.8, 0.11, 0.1, 0.06, 0.5], "800 to 850": [0.3, 0.042, 0.0, 0.03, 0.4]}}, "dielectric_response": {"method": "Perturbation theory in r²SCAN+rVV10 by our DFT code, on a shifted 2×2×2 mesh, with the ions' part from the harmonic modes at Γ. One soft mode can dominate that part in a cell, so these are medians over every cell.", "known_error": "These weren't themselves checked against measurements. In 356 oxide cells both constants were a median 2% above those of a method in VASP, whose static constant erred by about 25% against measured oxides. That one was 1.6 to 1.8 times too high for five of nine films with much La or Zr, and only 0.4 to 0.6 of the four highest measured constants, those of Nb₂O₅, SrTa₂O₆, LaLuO₃ and a bismuth borate.", "electronic_dielectric_constant": 4.24, "static_dielectric_constant": 20.3, "mean_born_charges_e": {"Lu": 3.67, "O": -2.47, "Ti": 4.47, "Y": 3.83, "Zr": 4.91}}, "notes_on_the_results": {"remarks": ["1 of the 6 melts showed Bragg peaks at first, and ended amorphous only when cooled again, faster."]}, "run_times": ["r²SCAN+rVV10 relaxation, perturbation theory with a field and Allen–Feldman sums in our DFT code, 6 runs (102 atoms): 603 to 772 s each on 16 vCPUs (AMD EPYC)."]}